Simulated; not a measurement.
{"formula": "La2Ce3YN6", "space_group": "C2/m", "property": "band gap", "method": {"name": "HSE06, without phonons or spin–orbit coupling", "program": "dft", "known_error": "In our tests HSE06 left no gap in two magnets that are measured to have one of about 1 eV or more."}, "notes": ["The calculation keeps the crystal's symmetry, so it could miss a gap that needs orbitals or charges to order, or atoms to pair.", "The remaining notes are on the crystal's structure and ground state.", "r²SCAN leaves the 4f electron of trivalent Ce at the Fermi level, which can make an insulator a metal. A partly filled 4f shell has several states in r²SCAN, and a calculation can end in one that is up to 0.1 eV per atom above the lowest.", "r²SCAN can give a metal moments that are too large, or that the real one lacks, and can choose the wrong order."], "caution": "The crystal's structure or ground state is in some doubt; see the notes after the results.", "values": {"band_gap_eV": 0.0, "sizes_of_the_largest_moments_within_atomic_spheres_μB": {"Ce": 0.81}}, "structure": {"cell": {"a": 6.271, "b": 10.868, "c": 6.253, "beta": 109.47}, "sites": [["La", "4g", 0, 0.167, 0], ["Ce", "2c", 0, 0, 0.5], ["Ce", "4h", 0, 0.3355, 0.5], ["Y", "2b", 0, 0.5, 0], ["N", "4i", 0.268, 0, 0.2609], ["N", "8j", 0.2454, 0.341, 0.2587]], "relaxed_in": "r²SCAN", "starting_structure": "a calculated one from the Alexandria database"}, "ground_state": {"method": "r²SCAN", "program": "dft", "energy_above_hull_meV_per_atom": 18, "band_gap_eV": 0.0, "magnetic_order": "antiferromagnetic", "kind_of_order_is_decided_in_this_method": false}, "notes_on_the_results": {"notes": ["The remaining notes are on the crystal's structure and ground state.", "The magnetic order is undecided, since the lowest states are too close to rank with confidence."]}, "run_times": {"this_property": ["HSE06 single point with band energies, 2 runs (24 atoms, 45 k-points, bands at 11 k-points, spin-polarised): 19 to 33 min each on 32 vCPUs.", "PBEsol+U single point, 2 runs (24 atoms, 9 k-points, spin-polarised): 28 to 84 s each on 4 vCPUs (Intel Xeon).", "PBEsol+U search for the lowest filling of the orbitals (24 atoms, 9 k-points, spin-polarised, light settings): 2.3 min on 4 vCPUs (Intel Xeon).", "Together these used 28 vCPU-hours."]}}